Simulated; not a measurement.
{"material": "AlN with Ca on 8.33% of the cation sites and Zr on 8.33% of the cation sites, as a (0001) film at -1% biaxial strain", "series": ["AlN with 4 X on cation sites and 4 Zr on cation sites, in a cell of 48 formula units, as a film at -1% strain: the element X changes", "AlN with 4 Ca on cation sites and 4 X on cation sites, in a cell of 48 formula units, as a film at -1% strain: the element X changes", "AlN with 4 Ca on cation sites and 4 Zr on cation sites, in a cell of 48 formula units, as a film: the strain changes", "AlN with n Ca on cation sites and n Zr on cation sites, in a cell of 48 formula units, as a film at -1% strain: the number n changes"], "method": "Plane-wave PAW DFT in our DFT code, with static nuclei, in a neutral periodic cell of 48 formula units, Al40Ca4Zr4N48. Structures were searched with the learned potential PET-MAD, which also proposed the steps, and relaxed on r²SCAN+rVV10's forces at the k-point (¼, ¼, ¼). Values in r²SCAN, PBEsol and LDA are each relaxed again in that functional, on its own lattice, and HSE06's are single points on the r²SCAN+rVV10 structures. Energies, gaps and charges are taken on four k-points that include Γ, after a search for lower electronic states, which also tries spin in the main method, and in the others if the gap is narrow. A gap is between the last filled and the first empty level there, a defect's included. The smooth cutoff is centred at 570 eV, or 510 eV in HSE06. The film is a bulk cell with no surfaces, whose plane is held at this strain from the same composition's stress-free wurtzite phase (positive is tensile). Its height is free. The cations are in one fixed quasi-random arrangement. Coordinations are Hoppe's effective ones, with their weighted bond lengths. The dopants' and vacancies' sites aren't searched again in the reversed state, so it can differ in energy. Uniform reversal is a climbing elastic band on which the columns of atoms along c are held in step. The atoms are otherwise free. A barrier is its top over the starting state. That top wasn't tested for a second unstable direction, so a lower way may lie beside it. The polarisation is half the charge that a reversal moves along c, by Berry phases. Those phases, and the images' and the reversed state's energies, are at (¼, ¼, ¼). The steepest slope is the field along c at which the band's own path would run downhill throughout. Nothing is relaxed in a field, so it only estimates the intrinsic coercive field. Real films switch by nuclei and moving walls, at lower fields. The free path holds no atoms, and its barrier depends on the cell's size. It was searched with PET-MAD, on which its way between the saddles rests. The other methods have only the saddle that is highest in the main one.", "known_errors": ["The checks against measurements give mean differences, for r²SCAN+rVV10 unless another method is named. Our marks were set beforehand. A value's is in brackets, and changes between compositions or stresses have to be within 50% of their size, with 80% going the right way.", "The polarisation, against the remanent one of AlScN, AlBN, AlYN, AlGdN, GaScN and ZnMgO films: 7% off on 15 values (mark 10%); the changes are 37% off; 6 of 6 go the right way. This met our marks.", "The steepest slope of a uniform reversal's energy against its polarisation, in stress-free cells, against alloy films' coercive fields: 4.0 times as large on 9 values (mark 50%). This missed our marks. In clamped AlScN it's 6 times. Films switch by nuclei and moving walls.", "That slope's relative changes, against those of coercive fields: the changes are 39% off; 12 of 14 go the right way. This met our marks.", "Barriers have no measured values. Other dopants weren't checked, nor the effects of vacancies.", "VASP's r²SCAN+rVV10 differs by 1% on 6 barriers (of 228 meV per formula unit on average).", "In undoped crystals, on 24 barriers (of 409 meV per formula unit on average), the differences from the RPA are 3% for r²SCAN+rVV10, 4% for r²SCAN, 8% for PBEsol, 4% for LDA and 2% for HSE06.", "The free path is searched twice, the second time harder, and the lower sound one is kept. ", "Our DFT code warns that the Berry phases' mesh is coarse, but 2×2×4 k-points changed 7 polarisations by 0.2% at most.", "Another quasi-random arrangement of the dopants changed 12 uniform barriers by 4% on average, and 19 meV per formula unit at most."], "starting_state": {"r²SCAN+rVV10": {"a_A": 3.174, "c_A": 5.088, "c_over_a": 1.603, "mean_u": 0.383, "least_and_most_buckling_of_a_column_A": [0.27, 0.7], "volume_per_cation_site_A3": 22.2, "by_element": {"Al": {"coordination": 3.9, "bond_A": 1.893, "bader_charge_e": 2.49}, "Ca": {"coordination": 4.0, "bond_A": 2.241, "bader_charge_e": 1.43}, "Zr": {"coordination": 4.1, "bond_A": 2.062, "bader_charge_e": 2.29}, "N": {"coordination": 3.7, "bond_A": 1.91, "bader_charge_e": -2.39}}, "mean_stress_in_the_plane_GPa": -3.8}, "gap_eV": {"r²SCAN+rVV10": 2.63, "HSE06": 3.46}}, "uniform_reversal": {"by the layered hexagonal structure": {"motion": "Each buckled layer flattens, and buckles the other way.", "polarisation_uC_per_cm2": {"r²SCAN+rVV10": 127.6, "r²SCAN": 127.4, "PBEsol": 126.6, "LDA": 128.4}, "steepest_slope_as_a_field_there_and_back_MV_per_cm": {"r²SCAN+rVV10": [35.5, 34.1], "r²SCAN": [35.6, 34.3], "PBEsol": [32.2, 30.9], "LDA": [33.2, 31.8]}, "r²SCAN+rVV10": {"anions'_mean_travel_against_the_cations_A": 1.19, "effective_charge_of_an_anion_over_that_travel_e": -2.97, "images": {"charge_switched_uC_per_cm2": [0.0, 5.7, 17.5, 37.5, 64.3, 94.6, 127.2, 158.4, 188.1, 215.0, 235.8, 248.4, 255.1], "largest_force_left_eV_per_A": 0.04}}, "top": {"r²SCAN+rVV10": {"a_A": 3.174, "c_A": 4.628, "c_over_a": 1.458, "mean_u": 0.5001, "least_and_most_buckling_of_a_column_A": [-0.01, 0.0], "volume_per_cation_site_A3": 20.2, "by_element": {"Al": {"coordination": 3.3, "bond_A": 1.815, "bader_charge_e": 2.51}, "Ca": {"coordination": 4.4, "bond_A": 2.158, "bader_charge_e": 1.35}, "Zr": {"coordination": 4.1, "bond_A": 2.033, "bader_charge_e": 2.31}, "N": {"coordination": 3.2, "bond_A": 1.836, "bader_charge_e": -2.4}}, "mean_stress_in_the_plane_GPa": -33.0}, "gap_eV": {"r²SCAN+rVV10": 2.01, "HSE06": 2.73}}}}, "lowest_free_path_found": {"search": "PET-MAD relaxed 10 paths, towards 1 reversed state. The one that was kept, by its r²SCAN+rVV10 top, began as the route by the layered hexagonal structure, taken by single columns. It has 23 high summits in PET-MAD, of which r²SCAN+rVV10 refined 1.", "r²SCAN+rVV10": {"barrier_eV_per_cell": 3.58, "barrier_over_the_lowest_uniform_one": 0.17, "columns_at_the_top": {"under a fifth of the way": 10, "on their way": 1, "over four fifths of the way": 13}}, "top": {"r²SCAN+rVV10": {"a_A": 3.174, "c_A": 5.143, "c_over_a": 1.62, "mean_u": 0.512, "least_and_most_buckling_of_a_column_A": [-0.73, 0.72], "volume_per_cation_site_A3": 22.44, "by_element": {"Al": {"coordination": 3.9, "bond_A": 1.884}, "Ca": {"coordination": 4.0, "bond_A": 2.244, "bader_charge_e": 1.43}, "Zr": {"coordination": 4.1, "bond_A": 2.062, "bader_charge_e": 2.3}, "N": {"coordination": 3.7, "bond_A": 1.9, "bader_charge_e": -2.39}}, "mean_stress_in_the_plane_GPa": -5.7}, "gap_eV": {"r²SCAN+rVV10": 2.82, "HSE06": 3.68}}}, "r²SCAN+rVV10_structure_at_the_top_by_the_layered_hexagonal_structure": {"cell_A": [[9.523, 0.0, 0.0], [0.0, 10.997, 0.0], [0.0, 0.0, 9.257]], "fractional_positions": {"Al": "0.0034 0.9997 0.9740; 0.1596 0.2445 0.9732; 0.9978 0.1624 0.2166; 0.1651 0.4106 0.1999; 0.9920 0.9990 0.4680; 0.1523 0.2501 0.4665; 0.9943 0.1642 0.7251; 0.1573 0.4029 0.7345; 0.0053 0.5028 0.9561; 0.1657 0.7585 0.9484; 0.0057 0.6737 0.2123; 0.1651 0.9242 0.2361; 0.9948 0.5058 0.4867; 0.1611 0.7513 0.4920; 0.9982 0.6669 0.7282; 0.1592 0.9248 0.7065; 0.3247 0.9979 0.9717; 0.4994 0.2482 0.9705; 0.3296 0.1728 0.2014; 0.5023 0.4048 0.2111; 0.5120 0.2477 0.4700; 0.3258 0.1641 0.7412; 0.3339 0.4917 0.9566; 0.4961 0.7485 0.9444; 0.4944 0.9289 0.2349; 0.5030 0.7522 0.4969; 0.4996 0.9265 0.7101; 0.8359 0.2545 0.9593; 0.6669 0.1619 0.2059; 0.6730 0.9982 0.4720; 0.8307 0.2470 0.4836; 0.6703 0.1590 0.7363; 0.8423 0.4172 0.7219; 0.6710 0.5035 0.9495; 0.8403 0.7479 0.9565; 0.8374 0.9206 0.2112; 0.6773 0.5055 0.4945; 0.8388 0.7549 0.4868; 0.6770 0.6765 0.7212; 0.8375 0.9187 0.7315", "Ca": "0.3314 0.0238 0.4734; 0.5181 0.4013 0.7256; 0.3309 0.6625 0.7204; 0.6597 0.9937 0.9711", "Zr": "0.3260 0.6638 0.2175; 0.3300 0.4725 0.4780; 0.8405 0.4159 0.2235; 0.6673 0.6757 0.2222", "N": "0.9997 0.0027 0.2228; 0.1573 0.2480 0.2041; 0.9950 0.1637 0.4731; 0.1356 0.4086 0.4631; 0.9957 0.0041 0.7192; 0.1578 0.2420 0.7352; 0.9929 0.1650 0.9688; 0.1658 0.4128 0.9716; 0.0188 0.5126 0.2137; 0.1579 0.7626 0.2183; 0.9982 0.6660 0.4782; 0.1488 0.9109 0.4685; 0.0044 0.4998 0.7290; 0.1462 0.7639 0.7223; 0.0048 0.6655 0.9621; 0.1627 0.9191 0.9751; 0.3285 0.0092 0.2181; 0.5019 0.2426 0.2067; 0.3311 0.2209 0.4664; 0.5309 0.4104 0.4603; 0.3260 0.0001 0.7276; 0.4991 0.2155 0.7333; 0.3292 0.1673 0.9760; 0.5038 0.4187 0.9759; 0.3340 0.4774 0.2258; 0.4924 0.7671 0.2248; 0.3322 0.6669 0.4667; 0.5134 0.9119 0.4737; 0.3177 0.4740 0.7078; 0.5206 0.7613 0.7169; 0.3297 0.6584 0.9737; 0.4703 0.9023 0.9713; 0.6681 0.9978 0.2283; 0.8331 0.2387 0.2252; 0.6703 0.1630 0.4687; 0.8360 0.4167 0.4735; 0.6737 0.9974 0.7140; 0.8308 0.2534 0.7189; 0.6718 0.1863 0.9733; 0.8394 0.4206 0.9723; 0.6566 0.4964 0.2160; 0.8489 0.7572 0.2217; 0.6718 0.6687 0.4710; 0.8337 0.9148 0.4688; 0.6965 0.5169 0.7275; 0.8390 0.7543 0.7218; 0.6678 0.6705 0.9717; 0.8547 0.9053 0.9737"}}, "run_times": ["one route's r²SCAN+rVV10 relaxations and elastic bands in our DFT code, with starts and steps from PET-MAD (96 atoms): 969 s on 4 vCPUs (AMD EPYC).", "a search for paths with PET-MAD, and its r²SCAN+rVV10 saddles in our DFT code (96 atoms): 3,032 s on 8 vCPUs (AMD EPYC).", "a search for paths with PET-MAD, and its r²SCAN+rVV10 saddles in our DFT code (96 atoms): 5,186 s on 16 vCPUs (AMD EPYC).", "r²SCAN+rVV10 single points in our DFT code, with a search for lower electronic states and Bader charges (96 atoms): 312 s on 8 vCPUs (AMD EPYC).", "the phases, bands and saddle relaxed again in r²SCAN, in our DFT code, with steps from PET-MAD (96 atoms): 419 s on 8 vCPUs (AMD EPYC 9755).", "r²SCAN single points in our DFT code, with a search for lower electronic states (96 atoms): 195 s on 8 vCPUs (AMD EPYC 9755).", "the phases, bands and saddle relaxed again in PBEsol, in our DFT code, with steps from PET-MAD (96 atoms): 384 s on 8 vCPUs (AMD EPYC 9755).", "PBEsol single points in our DFT code, with a search for lower electronic states (96 atoms): 50 s on 8 vCPUs (AMD EPYC 9755).", "the phases, bands and saddle relaxed again in LDA, in our DFT code, with steps from PET-MAD (96 atoms): 505 s on 8 vCPUs (AMD EPYC 9755).", "LDA single points in our DFT code, with a search for lower electronic states (96 atoms): 39 s on 8 vCPUs (AMD EPYC 9755).", "HSE06 single points in our DFT code, with a search for lower electronic states (96 atoms): 27 s on one H100.", "r²SCAN+rVV10 single points in our DFT code, with a search for lower electronic states and Berry phases (96 atoms): 249 s on 8 vCPUs (AMD EPYC).", "r²SCAN single points in our DFT code, with a search for lower electronic states and Berry phases (96 atoms): 398 s on 8 vCPUs (AMD EPYC 9755).", "PBEsol single points in our DFT code, with a search for lower electronic states and Berry phases (96 atoms): 129 s on 8 vCPUs (AMD EPYC 9755).", "LDA single points in our DFT code, with a search for lower electronic states and Berry phases (96 atoms): 108 s on 8 vCPUs (AMD EPYC 9755)."]}